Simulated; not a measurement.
{"formula": "Pm6CoCl10", "space_group": "P-1", "property": "relaxed structure and formation energy", "method": {"name": "r²SCAN+rVV10", "program": "our DFT code"}, "notes": ["A learned potential took the relaxation's first steps, and DFT finished it. No distortion of lower symmetry was looked for, except any that an order of spins or orbitals brings, so the crystal may be unstable against one.", "The hull is built from a list of measured and predicted phases of these elements, in the same method. Most of those were relaxed by a learned potential and then loosely by DFT, which in a few left the potential's cell as it was.", "The density takes Pm's mass number as 145.", "A label such as Pm1 counts that element's sites, in the structure's order.", "Our list of phases has no other structure of this formula, so none was compared.", "Pm is calculated as trivalent, with its 4f electrons held in the core, so their moment and levels are left out. Its PAW file is pslibrary's, regenerated with an added f projector that was set by agreement with VASP.", "Promethium has no stable isotope, so this crystal is radioactive.", "Its gap is called direct or indirect in the zone of the magnetic cell, which is twice as large as the crystal's primitive cell and folds its bands.", "Without a U, the gap in r²SCAN+rVV10 of a compound with moments on an open d shell can be several times too narrow.", "r²SCAN+rVV10 can choose the wrong magnetic order, or give one to a crystal that really has none."], "structure": {"cell": {"a": 7.212, "b": 8.846, "c": 8.96, "alpha": 111.18, "beta": 97.12, "gamma": 108.2}, "sites": [["Pm", "2i", 0.018, 0.6932, 0.8952], ["Pm", "2i", 0.1387, 0.0524, 0.7495], ["Pm", "2i", 0.3835, 0.1577, 0.2029], ["Co", "1a", 0, 0, 0], ["Cl", "2i", 0.099, 0.3744, 0.837], ["Cl", "2i", 0.1847, 0.7293, 0.6338], ["Cl", "2i", 0.2562, 0.0765, 0.4552], ["Cl", "2i", 0.3807, 0.4842, 0.2886], ["Cl", "2i", 0.4426, 0.8253, 0.074]], "relaxed_in": "r²SCAN+rVV10", "before_relaxation": {"source": "a guess, made by putting other elements into another crystal's structure, and relaxing or resizing it with learned potentials", "space_group": "P-1", "cell": {"a": 7.248, "b": 8.956, "c": 9.02, "alpha": 109.56, "beta": 97.43, "gamma": 106.51}, "sites": [["Pm", "2i", 0.0238, 0.6938, 0.8916], ["Pm", "2i", 0.1371, 0.0566, 0.7595], ["Pm", "2i", 0.3645, 0.1423, 0.1943], ["Co", "1a", 0, 0, 0], ["Cl", "2i", 0.0966, 0.3723, 0.846], ["Cl", "2i", 0.2071, 0.7501, 0.6504], ["Cl", "2i", 0.2383, 0.077, 0.4517], ["Cl", "2i", 0.3553, 0.4583, 0.2906], ["Cl", "2i", 0.4494, 0.8276, 0.0702]]}}, "values": {"formation_energy_eV_per_atom": -2.195, "energy_above_hull_meV_per_atom": 0, "band_gap_eV": 0.32, "gap_is_direct": false, "least_direct_gap_eV": 0.38, "density_g_per_cm3": 4.37, "volume_Å3_per_atom": 28.7, "magnetic_order_without_4f_moments": "antiferromagnetic", "kind_of_order_is_decided_in_this_method": true, "net_moment_without_4f_moments_μB_per_formula_unit": 0.0, "dimensions_of_bonding": 3, "is_polar": false, "nearest_neighbours_Å": {"Pm–Co": 2.58, "Pm–Cl": 2.71}, "neighbours": {"Pm1, Pm2 and Pm3": "1 Co at 2.58 to 2.72 Å and 5 Cl at 2.71 to 2.95 Å", "Co": "6 Pm (2 at 2.58, 2 at 2.70 and 2 at 2.72 Å) [octahedron]", "Cl1, Cl2 and Cl3": "3 Pm at 2.78 to 2.95 Å", "Cl4": "2 Pm at 2.71 and 2.75 Å (84° apart)", "Cl5": "4 Pm at 2.89 to 2.95 Å"}, "shortest_distances_of_other_pairs_Å": {"Pm–Pm": 3.67}, "lowest_mixture_of_other_formulas": [{"formula": "Pm2Cl3", "space_group": "C2/m", "share_of_atoms": 0.75, "formation_energy_eV_per_atom": -2.243, "structure_is_by_analogy": true}, {"formula": "PmCl3", "space_group": "P6_3/m", "share_of_atoms": 0.184, "formation_energy_eV_per_atom": -2.756, "structure_is_by_analogy": true}, {"formula": "Pm2Co17", "space_group": "R-3m", "share_of_atoms": 0.066, "formation_energy_eV_per_atom": -0.032, "structure_is_by_analogy": true}], "energy_above_that_mixture_meV_per_atom": -3}, "notes_on_the_results": {"notes": ["Through its 5 Cl, Pm1 shares edges with 2 Pm, and corners with 6 Pm (Pm–Cl–Pm 82 to 179°). Through its 5 Cl, Pm2 shares edges with 2 Pm, and corners with 7 Pm (Pm–Cl–Pm 83 to 179°). Through its 5 Cl, Pm3 shares edges with 3 Pm, and corners with 5 Pm (Pm–Cl–Pm 82 to 171°). That count leaves out Co.", "The formation energy is relative to double hcp Pm, ferromagnetic fcc Co (lower in r²SCAN+rVV10 than its usual form) and Cl₂ molecules.", "Holding 4f in the core leaves false steps in formation energy from one lanthanide to the next. The energy above the hull mostly cancels these steps. A frozen 4f shell overstates the lanthanides' contraction. In our r²SCAN tests against measured cells, insulators' volumes were typically 2% too large with Pr or Nd and 1 to 2% too small with Dy to Tm, against 0.5% too large with Y, La or Lu. Going by its neighbours Nd and Sm, Pm is probably divalent in salts such as its diiodide, but is held trivalent here. So this crystal may really lie above a mixture that holds Pm²⁺."], "on_the_method": {"known_error": "On compounds with a large volume per atom in our tests, it missed measured formation enthalpies by 0.06 eV per atom and volumes by 1.7% on average. Its competing phases and elements may have used any of our builds. Put on one zero, their energies agreed within 0.13 meV per atom in nine of ten, but about one magnetic run in fifty ended in another state."}}, "run_times": {"relaxation_and_ground_state": ["The learned potential PET-OMat, first guess at the structure, which DFT may not use (17 atoms): 8 s on 4 vCPUs (AMD EPYC).", "Our DFT code, r²SCAN+rVV10 single point, 23 runs: from 8 s (17 atoms, 36 k-points, spin-polarised, light settings) to 82 s (34 atoms, 60 k-points, spin-polarised) on 16 vCPUs, summing to 15 min.", "Our DFT code, r²SCAN+rVV10 relaxation (17 atoms, 36 k-points, spin-polarised, 10 steps): 41 s on 16 vCPUs (AMD EPYC).", "Our DFT code, r²SCAN+rVV10 single point with band energies, 2 runs (34 atoms, 60 k-points, spin-polarised): 2.8 min (bands at 44 k-points) and 4.1 min (bands at 108 k-points) on 16 vCPUs (Intel Xeon).", "Together these used 5.9 vCPU-hours."]}}